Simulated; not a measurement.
{"formula": "NaTl3Np3S8", "space_group": "R-3m", "property": "effective masses", "method": {"name": "r²SCAN+rVV10 without spin–orbit coupling or phonons, as the bare bands' conductivity masses, averaged over each edge's carriers at 300 K", "program": "The DFT code and BoltzTraP2 26.3.1", "known_error": "We have no test on magnets or on bands as narrow as its electrons', whose masses depend strongly on the functional, and whose real carriers often hop as small polarons."}, "notes": ["A carrier's mass is the harmonic mean over directions.", "The distance to the next band is the least at one k-point, among the states within 0.1 eV of the edge.", "The masses are averaged over magnetic domains.", "A density-of-states mass is that of one band with both spins which would hold as many carriers.", "The moments are held in their order, which a real crystal may have lost at 300 K. Another order, even of nearly the same energy, can halve or double a heavy mass.", "In reality an actinide's 5f bands are much changed by spin–orbit coupling and by correlation, which are left out, so the figures for any edge that is made of them are only a rough guide.", "Coordinates of k are in the reciprocal axes of the conventional cell.", "The remaining notes are on the crystal's structure and ground state.", "A partly filled 5f shell has several states in r²SCAN, and a calculation can end in one that is up to 0.1 eV per atom above the lowest, with another gap and another ranking of the magnetic orders.", "The ground state's moments on neptunium are the spins alone, without the orbital moments that spin–orbit coupling brings. The real moments on neptunium, and their order, may be quite different, or they may vanish.", "r²SCAN puts the filled 5f levels of neptunium too high and the empty ones too low, so the real gap may be much wider than r²SCAN's.", "With spin–orbit coupling a gap in r²SCAN+rVV10 is usually too narrow, so it needn't be nearer the real one than the gap without.", "r²SCAN+rVV10 can choose the wrong magnetic order, or give one to a crystal that really has none."], "caution": "Some of these results are doubtful; see the notes after them.", "structure": {"cell": {"a": 8.044, "c": 21.896}, "sites": [["Na", "3a", 0, 0, 0], ["Tl", "9d", 0.5, 0, 0.5], ["Np", "9e", 0.5, 0, 0], ["S", "6c", 0, 0, 0.2651], ["S", "18h", 0.1566, 0.8434, 0.6008]], "relaxed_in": "r²SCAN+rVV10", "starting_structure": "a calculated one from the Alexandria database"}, "values": {"electron_mass_mₑ": 5.6, "electron_masses_by_direction_mₑ": {"in the ab plane": 4.1, "along c": 22}, "electron_density_of_states_mass_mₑ": 3.6, "effective_density_of_conduction_states_at_300_K_per_cm3": 1.7e+20, "conduction_bottom_at": "zone-boundary point k = (0, 0.5, 1)", "distance_to_the_next_conduction_band_of_its_spin_eV": 0.0, "distance_to_the_conduction_bottom_of_the_other_spin_eV": 0.11, "hole_mass_mₑ": 1.5, "hole_masses_by_direction_mₑ": {"in the ab plane": 1.5, "along c": 1.5}, "hole_density_of_states_mass_mₑ": 1.3, "effective_density_of_valence_states_at_300_K_per_cm3": 3.9e+19, "valence_top_at": "zone-boundary point k = (0, 0, 1.5)", "distance_to_the_next_valence_band_of_its_spin_eV": 0.06, "distance_to_the_valence_top_of_the_other_spin_eV": 0.0}, "ground_state": {"method": "r²SCAN+rVV10", "program": "dft", "energy_above_hull_meV_per_atom": 72, "magnetic_order": "ferrimagnetic"}, "notes_on_the_results": {"notes": ["The gap of these bands, 0.93 eV, is well under HSE06's, 1.88, so their edges may be other states than the real ones, or have other shapes."]}, "run_times": {"this_property": ["r²SCAN+rVV10 single point with band energies, 6 runs (15 atoms, 100 k-points, spin-polarised): from 5.0 min (bands at 39 k-points) to 9.1 min (bands at 261 k-points) on 16 vCPUs (Intel Xeon), summing to 45 min.", "BoltzTraP2, band interpolation and Boltzmann transport (15 atoms, 17 bands, 538 irreducible k-points): 8 s on 4 vCPUs (AMD EPYC).", "Together these used 12 vCPU-hours."]}}